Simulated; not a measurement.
{"formula": "Cs2Li2CeO4", "space_group": "C2/m", "property": "relaxed structure and formation energy", "method": {"name": "r²SCAN", "program": "dft", "known_error": "On oxides and halides in our tests, it missed measured formation enthalpies by 0.07 eV per atom and volumes by 1% on average. Its competing phases and elements may have used any of our builds. Put on one zero, their energies agreed within 0.13 meV per atom in nine of ten, but about one magnetic run in fifty ended in another state."}, "notes": ["A learned potential took the relaxation's first steps, and DFT finished it. No distortion of lower symmetry was looked for, except any that an order of spins or orbitals brings, so the crystal may be unstable against one.", "The hull is built from a list of measured and predicted phases of these elements, in the same method. Most of those were relaxed by a learned potential and then loosely by DFT, which in a few left the potential's cell as it was.", "A label such as O1 counts that element's sites, in the structure's order.", "The formation energy is relative to bcc Cs, bcc Li, fcc Ce and O₂ molecules.", "Our list of phases has no other structure of this formula, so none was compared.", "The gap in r²SCAN is typically 20 to 30% too narrow, by our tests."], "values": {"formation_energy_eV_per_atom": -2.361, "energy_above_hull_meV_per_atom": 0, "cohesive_energy_eV_per_atom": 4.57, "band_gap_eV": 2.5, "gap_is_direct": false, "least_direct_gap_eV": 2.54, "density_g_per_cm3": 5.35, "volume_Å3_per_atom": 16.69, "magnetic_order": "none", "dimensions_of_bonding": 3, "is_polar": false, "nearest_neighbours_Å": {"Li–O": 2.0, "Ce–O": 2.24, "Cs–O": 3.06}, "neighbours": {"Cs": "8 O at 3.06 to 3.51 Å and 3 Li (1 at 3.08 and 2 at 3.22 Å)", "Li": "4 O (3 at 2.00 and 1 at 2.01 Å) [LiO₄, with angles of 98, 103, 128 and 130°]", "Ce": "6 O (2 at 2.24 and 4 at 2.32 Å) [CeO₆ octahedron, angles 78 to 102°]", "O1": "3 Li at 2.00 Å, 1 Ce at 2.24 Å and 4 Cs (2 at 3.06, 1 at 3.48 and 1 at 3.51 Å)", "O2": "1 Li at 2.01 Å, 2 Ce at 2.32 Å and 4 Cs (2 at 3.15 and 2 at 3.32 Å)"}, "shortest_distances_of_other_pairs_Å": {"Li–Li": 2.47, "Li–Ce": 2.97, "Cs–Cs": 3.5, "Ce–Ce": 3.61, "Cs–Ce": 3.81}, "lowest_mixture_of_other_formulas": [{"formula": "CsLiCeO3", "space_group": "Cmcm", "share_of_atoms": 0.444, "formation_energy_eV_per_atom": -2.724, "structure_is_from": "Alexandria"}, {"formula": "Cs4CeO4", "space_group": "P-1", "share_of_atoms": 0.333, "formation_energy_eV_per_atom": -2.078, "structure_is_by_analogy": true}, {"formula": "Li2O", "space_group": "Fm-3m", "share_of_atoms": 0.222, "formation_energy_eV_per_atom": -1.982, "structure_is_from": "the Materials Project"}], "energy_above_that_mixture_meV_per_atom": -17}, "structure": {"cell": {"a": 12.782, "b": 3.612, "c": 6.92, "beta": 109.87}, "sites": [["Cs", "4i", 0.1454, 0, 0.5805], ["Li", "4i", 0.3188, 0, 0.0176], ["Ce", "2a", 0, 0, 0], ["O", "4i", 0.1861, 0, 0.1081], ["O", "4i", 0.4799, 0, 0.1949]], "relaxed_in": "r²SCAN", "before_relaxation": {"source": "a calculated one from the Alexandria database", "space_group": "C2/m", "cell": {"a": 12.908, "b": 3.645, "c": 7.015, "beta": 109.92}, "sites": [["Cs", "4i", 0.1455, 0, 0.5832], ["Li", "4i", 0.3196, 0, 0.0173], ["Ce", "2a", 0, 0, 0], ["O", "4i", 0.1857, 0, 0.1091], ["O", "4i", 0.4807, 0, 0.1932]]}}, "notes_on_the_results": {"notes": ["Through its 4 O, Li shares edges with 2 Li and 2 Ce, and corners with 2 Li (Li–O–Li 130°) and 1 Ce. Through its 6 O, Ce shares edges with 4 Li and 2 Ce, and corners with 2 Li. That count leaves out Cs.", "The relaxed crystal is itself among the listed phases, one from Alexandria.", "No moments survive from a start with parallel spins.", "The band gap is indirect, from the zone-boundary point k = (0, 0, 0.5) to Γ. The least direct gap lies at the zone-boundary point k = (0, 0, 0.5). Here k is in the reciprocal axes of the conventional cell."]}, "run_times": {"relaxation_and_ground_state": ["The learned potential PET-MAD, first guess at the structure, which DFT may not use (9 atoms): 11 s on 4 vCPUs (AMD EPYC).", "r²SCAN single point, 2 runs (9 atoms): 19 s (288 k-points) and 20 s (80 k-points, spin-polarised) on 4 vCPUs (AMD EPYC).", "r²SCAN relaxation (9 atoms, 80 k-points, 6 steps): 16 s on 4 vCPUs (AMD EPYC).", "r²SCAN single point with band energies, 2 runs (9 atoms, 80 k-points): 11 s (bands at 27 k-points) and 15 s (bands at 141 k-points) on 4 vCPUs (AMD EPYC).", "Together these used 6.1 vCPU-minutes."]}}